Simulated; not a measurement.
{"formula": "La3IrAu", "space_group": "P-1", "property": "Mössbauer parameters", "of": {"nucleus": "197Au"}, "method": {"name": "r²SCAN", "program": "dft", "known_error": "Those of linear gold(I) were 11 to 38% too small, and those of square-planar gold(III) up to 1.9 mm/s off, most of all where the measured one is near zero."}, "notes": ["Spin–orbit coupling is left out, which can move the gradients at and beside Ir and Au. In our tests it moved some heavy elements' by next to nothing, and Bi's in Bi₂Se₃ by over half.", "The line was fitted to shifts from −1.47 to +2.45 mm/s, so one outside that range may be further off."], "caution": "The crystal's structure or ground state is in some doubt; see the notes after the results.", "values": {"sites": {"Au": {"isomer_shift_mm_per_s": null, "quadrupole_splitting_mm_per_s": 1.76, "Vzz_1e21_V_per_m2": 15.6, "asymmetry": 0.64, "Vzz_axis": "towards a neighbouring La"}}}, "structure": {"cell": {"a": 5.771, "b": 7.368, "c": 7.97, "alpha": 69.98, "beta": 79.53, "gamma": 68.02}, "sites": [["La", "2i", 0.0436, 0.1196, 0.167], ["La", "2i", 0.357, 0.2091, 0.6878], ["La", "2i", 0.3625, 0.4563, 0.2269], ["Ir", "2i", 0.4179, 0.8312, 0.9754], ["Au", "2i", 0.1368, 0.6963, 0.5182]], "relaxed_in": "r²SCAN", "starting_structure": "a calculated one from the Alexandria database"}, "ground_state": {"method": "r²SCAN", "program": "dft", "energy_above_hull_meV_per_atom": 61, "magnetic_order": "none"}, "notes_on_the_results": {"notes": ["The parameters are for atoms at rest. Velocities are for the γ ray of 77.3 keV. The splitting has the sign of eQVzz, for the ground level's tabulated quadrupole moment Q of +547 mb (Stone, IAEA, INDC(NDS)-0833, 2021).", "At Au the isomer shift comes out as +7.18 mm/s.", "By Löwdin's projections in the DFT code, Au's d orbitals hold 9.60 electrons, and dxy + dx²−y² − (dxz + dyz)/2 − dz² is +0.01, with z along the axis of Vzz. These counts move charge from anions to cations, so they compare only between sites with like neighbours, and to about 0.03 electron. A positive imbalance makes Vzz more positive, but uneven p orbitals, which aren't counted, often outweigh it.", "The isomer shift is against a source in Pt, from the density at the nucleus by a straight line that is fitted to the measured shifts of 12 sites. It misses those by nearly a fifth of their range, so the shift isn't given as a value.", "The remaining notes are on the crystal's structure and ground state.", "Another structure of this formula, one built by analogy with a form of La₃IrSb, in space group Pnma, lies 53 meV per atom below the crystal."]}, "run_times": {"this_property": ["r²SCAN single point with electric field gradients (10 atoms, 1,386 k-points): 1.9 min on 16 vCPUs (Intel Xeon).", "r²SCAN single point with electric field gradients on a coarser k-mesh as a check (10 atoms, 693 k-points): 2.9 min on 16 vCPUs (Intel Xeon).", "r²SCAN single point (10 atoms, 336 k-points): 48 s on 16 vCPUs (Intel Xeon).", "Together these used 89 vCPU-minutes."]}}